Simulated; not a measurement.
{"formula": "BiMnO(AsO4)", "space_group": "P-1", "property": "lattice thermal conductivity", "of": {"temperature_K": 300}, "method": {"name": "the phonons' Boltzmann equation with three-phonon, four-phonon and isotope scattering but none by spins, and wave-like tunnelling between branches, on forces from r²SCAN+U", "program": "The DFT code, phono3py 4.13 and FourPhonon 1.3, with our own scripts for the force constants", "known_error": "In our test of r²SCAN near 300 K on 44 crystals that are bonded in three dimensions, it lay typically 13% above single crystals' measured values and 50% above polycrystals', and one in ten was off by a factor of 2. None of those was a metal or a magnet, or held hydrogen."}, "notes": ["The crystal is taken as perfectly ordered, and any mixing of its elements on one kind of site, as in a solid solution, would usually lower the conductivity, and greatly if their masses differ widely.", "The conductivity is a mean over directions, for the perfect lattice as it is at 0 K, whether or not that survives to this temperature.", "The force constants were fitted to the forces in 70 randomly displaced supercells, with Born charges found by perturbation theory with PBEsol+U, on the crystal as relaxed in that, with a U of 3.9 eV on Mn.", "The forces are those of the antiferromagnetic state that was calculated, at 0 K. Heat that the spins carry is left out, and so is their scattering of phonons. That scattering would lower the lattice's part, above all where the spins are disordered. In our test at 300 K, MnF₂, MnO and MnTe, and NiO and Fe₂O₃ with a U, came out at 0.7 to 1.4 times their measured conductivities, but Cr₂O₃ at 3.4 times.", "The strongest bonds set the cubic forces' share, which says little of a loosely held atom.", "The carriers' medians are weighted by the heat that each mode carries, and that of the free path needn't be the product of the other two. These medians follow whichever modes still carry the heat, so more scattering can raise them.", "Branches are counted from the lowest at each wavevector.", "The phonons' mesh has 441 wavevectors, and a listed mode's share of the heat is that of all its equivalent wavevectors together. The modes nearest Γ also stand for the longer waves that the mesh misses, so their shares, and those of the lowest frequencies, depend on the mesh.", "Tunnelling between branches is in the conductivity, and is left out of the shares of the heat and of the medians.", "The grains' walls are taken to scatter every phonon. The values by axis within one grain have the bulk crystal's tunnelling.", "The heat capacity and the diffusivity too are the vibrations' alone.", "Wavevectors q are in the reciprocal axes of the conventional cell.", "The vibrations are calculated without spin–orbit coupling, which can shift them with such heavy atoms.", "The remaining notes are on the crystal's structure and ground state.", "In our tests on oxides of divalent Mn or Ni, the gap in r²SCAN with a U was mostly too narrow, by up to 1.8 eV.", "With spin–orbit coupling a gap in r²SCAN+U is usually too narrow, so it needn't be nearer the real one than the gap without.", "r²SCAN+U can choose the wrong magnetic order, or give one to a crystal that really has none."], "caution": "The crystal's structure or ground state is in some doubt; see the notes after the results.", "structure": {"cell": {"a": 5.383, "b": 6.922, "c": 6.917, "alpha": 109.42, "beta": 96.45, "gamma": 109.05}, "sites": [["Bi", "2i", 0.0881, 0.027, 0.2565], ["Mn", "2i", 0.3269, 0.7159, 0.8669], ["As", "2i", 0.3489, 0.6193, 0.3224], ["O", "2i", 0.0967, 0.3752, 0.2828], ["O", "2i", 0.2218, 0.7245, 0.1637], ["O", "2i", 0.2637, 0.0469, 0.003], ["O", "2i", 0.3679, 0.407, 0.7397], ["O", "2i", 0.429, 0.7917, 0.5819]], "relaxed_in": "r²SCAN+U (U = 1.7 eV on Mn)", "starting_structure": "a calculated one from the Materials Project"}, "values": {"conductivity_W_per_m_K": 3.0, "conductivity_by_axis_W_per_m_K": {"a": 3.1, "b": 3.1, "c": 2.7}, "principal_conductivities_W_per_m_K": [2.3, 3.1, 3.5], "isotopically_pure_conductivity_W_per_m_K": 3.0, "conductivity_in_100_nm_grains_W_per_m_K": 2.1, "conductivity_by_axis_within_one_100_nm_grain_W_per_m_K": {"a": 2.1, "b": 2.2, "c": 2.1}, "frequency_below_which_heat_is_carried_in_100_nm_grains_cm-1": {"50%": 48, "90%": 191}, "percent_of_heat_by_the_lowest_three_branches_in_100_nm_grains": 72, "lattice_thermal_diffusivity_mm2_per_s": 1.3, "isochoric_heat_capacity_MJ_per_m3_K": 2.3, "heat_carriers": {"median_free_path_nm": 35, "median_speed_km_per_s": 2.2, "median_lifetime_ps": 14, "percent_of_heat_capacity_that_carries_half_the_heat": 0.65}, "frequency_below_which_heat_is_carried_cm-1": {"50%": 38, "90%": 143}, "percent_of_heat_by_frequency_cm-1": {"0 to 25": 20, "25 to 50": 45, "50 to 75": 16, "75 to 100": 3, "100 to 125": 3, "125 to 150": 3, "150 to 175": 2, "175 to 200": 1, "200 to 225": 1, "225 to 250": 1, "over 250": 5}, "percent_of_heat_by_branch": {"1": 29, "2": 30, "3": 22, "4": 2, "5": 2, "6": 1, "7 to 48": 15}, "modes_that_carry_the_most_heat": [{"branch": 2, "at": "q = (1/9, 0, 0)", "equivalent_wavevectors": 2, "frequency_cm-1": 19, "speed_km_per_s": 2.5, "lifetime_ps": 100, "percent_of_heat": 3.6}, {"branch": 3, "at": "q = (0, 1/7, 0)", "equivalent_wavevectors": 2, "frequency_cm-1": 35, "speed_km_per_s": 4.1, "lifetime_ps": 32, "percent_of_heat": 2.9}, {"branch": 2, "at": "q = (1/9, −1/7, 0)", "equivalent_wavevectors": 2, "frequency_cm-1": 21, "speed_km_per_s": 2.6, "lifetime_ps": 58, "percent_of_heat": 2.2}, {"branch": 3, "at": "q = (0, 0, 1/7)", "equivalent_wavevectors": 2, "frequency_cm-1": 33, "speed_km_per_s": 4.2, "lifetime_ps": 22, "percent_of_heat": 2.2}, {"branch": 3, "at": "q = (1/9, 0, 0)", "equivalent_wavevectors": 2, "frequency_cm-1": 32, "speed_km_per_s": 4.2, "lifetime_ps": 22, "percent_of_heat": 2.0}, {"branch": 1, "at": "q = (1/9, 0, 0)", "equivalent_wavevectors": 2, "frequency_cm-1": 13, "speed_km_per_s": 1.9, "lifetime_ps": 98, "percent_of_heat": 1.9}, {"branch": 3, "at": "q = (1/9, −1/7, 0)", "equivalent_wavevectors": 2, "frequency_cm-1": 38, "speed_km_per_s": 4.3, "lifetime_ps": 18, "percent_of_heat": 1.9}, {"branch": 1, "at": "q = (0, 0, 1/7)", "equivalent_wavevectors": 2, "frequency_cm-1": 17, "speed_km_per_s": 2.2, "lifetime_ps": 72, "percent_of_heat": 1.9}], "heat_capacity_weighted_anharmonic_linewidth_percent_of_frequency": 2.8, "cubic_forces_at_classical_thermal_displacements_percent_of_harmonic": 16, "four_phonon_percent_of_heat_carrying_phonons_scattering": 7, "tunnelling_percent_of_conductivity": 9}, "ground_state": {"method": "r²SCAN+U", "program": "dft", "energy_above_hull_meV_per_atom": 0, "magnetic_order": "antiferromagnetic"}, "notes_on_the_results": {"notes": ["The direction of the lowest principal value lies 42° from c.", "The conductivity would be 7% higher without four-phonon scattering, and unchanged in the relaxation-time approximation.", "Our own correction for the longest sound waves, which phono3py's mesh samples poorly, gives 15% of the conductivity.", "Tunnelling isn't calculated again for the mean values without four-phonon scattering, with one isotope of each element and in grains, but is held at 0.27 W/(m K).", "By the fitted force constants, the lowest optical mode at Γ is 61 cm⁻¹, with 75% of its kinetic energy on Bi and 11% on Mn; and the lowest mode of the waves that double the cell, at q = (0, 1/2, 1/2), is 33 cm⁻¹, with 63% of its kinetic energy on Bi, 13% on O, 12% on Mn and 11% on As. Under 40 cm⁻¹ the fit can be off by tens of cm⁻¹, and can hide a weak instability.", "A separate calculation of its harmonic spectrum, by frozen waves, found no imaginary mode at its own wavevectors.", "The remaining notes are on the crystal's structure and ground state.", "The ground state's band edges weren't searched for again with spin–orbit coupling, so its gap with that may be too wide."]}, "run_times": {"this_property": ["Drawing of randomly displaced supercells: 3 s on 4 vCPUs (AMD EPYC).", "r²SCAN+U single point, 34 runs (spin-polarised): from 21 s (96 atoms, 4 k-points) to 3.8 min (160 atoms, 4 k-points) on 16 vCPUs, summing to 35 min.", "r²SCAN+U single point, 36 runs (spin-polarised): from 56 s (96 atoms, 2 k-points) to 8.9 min (160 atoms, 2 k-points) on 4 vCPUs, summing to 86 min.", "r²SCAN+U single point, 4 runs (spin-polarised): from 4 s (128 atoms, 2 k-points) to 5 s (160 atoms, 4 k-points) on one H100 GPU, summing to 16 s.", "PBEsol+U single point, 2 runs (32 atoms, spin-polarised): 48 s (24 k-points) and 85 s (100 k-points) on 4 vCPUs (Intel Xeon).", "PBEsol+U relaxation (32 atoms, 24 k-points, spin-polarised, 7 steps): 42 s on 4 vCPUs (AMD EPYC).", "PBEsol+U single point with band energies, 3 runs (32 atoms, 100 k-points, spin-polarised): from 30 s (bands at 46 k-points) to 1.9 min (bands at 60 k-points) on 16 vCPUs, summing to 3.1 min.", "PBEsol+U single point with band energies (32 atoms, 100 k-points, bands at 15 k-points, spin-polarised): 4 s on one H100 GPU.", "PBEsol+U DFPT permittivity and Born charges with their ground state (32 atoms, 48 k-points, 144-point k-mesh for the field's response in a reduced basis, spin-polarised): 6.1 min on one H100 GPU.", "phono3py and FourPhonon, phonon Boltzmann transport with three-phonon scattering and randomly sampled four-phonon processes, after a fit of force constants to given forces (16 atoms, 441 three-phonon q-points): 14 min on 16 vCPUs (AMD EPYC).", "Together these used 20 vCPU-hours and 6.5 min of an H100."]}}